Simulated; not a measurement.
{"formula": "CrMn2Fe6", "space_group": "C2/m", "property": "a calculation that gave no result", "of": {"calculation": "magnetocrystalline anisotropy", "settings": {"functional": "r2SCAN", "self-consistent": false}}, "method": {"name": "magnetocrystalline anisotropy, for the crystal as relaxed in r²SCAN", "program": "dft"}, "notes": ["The remaining notes are on the crystal's structure and ground state.", "r²SCAN puts the magnetic metals Cr, Fe and Co too low in energy beside many of their compounds, so one that has been made can seem unstable, most of all where that element is among its competing phases.", "r²SCAN can give a metal moments that are too large, or that the real one lacks, and can choose the wrong order."], "structure": {"cell": {"a": 12.015, "b": 4.157, "c": 4.795, "beta": 112.25}, "sites": [["Cr", "2a", 0, 0, 0], ["Mn", "4i", 0.1154, 0, 0.5569], ["Fe", "4i", 0.2301, 0, 0.1296], ["Fe", "4i", 0.3346, 0, 0.6734], ["Fe", "4i", 0.4474, 0, 0.2289]], "relaxed_in": "r²SCAN", "starting_structure": "a calculated one from the Alexandria database"}, "ground_state": {"method": "r²SCAN", "program": "dft", "energy_above_hull_meV_per_atom": 76, "magnetic_order": "ferrimagnetic"}, "notes_on_the_results": {"notes": ["The anisotropy is not settled, since the spins' response to spin–orbit coupling comes out unstable. An unstable response may be the method's fault, or the calculated collinear order may be no minimum."]}, "run_times": {"this_calculation": ["r²SCAN single point with force-theorem magnetic anisotropy, stopped by an error, 3 runs (9 atoms, 360 k-points, spin-polarised): 46 s to 2.2 min each on 16 vCPUs, summing to 3.7 min."]}}